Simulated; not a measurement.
{"formula": "La2MnZrS6", "space_group": "P2_1/c", "property": "vacancy", "of": {"defect": "S vacancy", "site": ["S", "4e", 0.2632, 0.6914, 0.4418], "charge": 0}, "method": {"name": "r²SCAN supercell, relaxed in a fixed cell", "program": "dft", "known_error": "In 25 pure metals the vacancy's energy was 0.3 eV from the measured one on average and up to 1.1 eV off, and five vacancies other than O's in compounds with a gap were 0.2 to 1.1 eV too low; no alloy or metallic compound was checked, and of magnetic compounds only two oxides, whose O vacancies were 0.3 and 0.9 eV too high."}, "notes": ["It is in an antiferromagnetic supercell of 80 atoms that repeats every 13.1 Å.", "In the compound the chemical potential of S is at most its element's, and wherever it is lower, the vacancy costs less by as much.", "This functional tends to spread electrons that may really be localised, with a distortion and a deep level, and no starting structure was made to localise a single one.", "Only the neutral defect was calculated, though in a crystal with a gap a charged one may cost less.", "An element's sites are numbered in the order in which the structure lists them.", "The remaining notes are on the crystal's structure and ground state.", "r²SCAN can choose the wrong magnetic order, or give one to a crystal that really has none."], "caution": "The crystal's structure or ground state is in some doubt; see the notes after the results.", "structure": {"cell": {"a": 6.564, "b": 7.227, "c": 11.515, "beta": 123.81}, "sites": [["La", "4e", 0.2122, 0.0958, 0.7467], ["Mn", "2a", 0, 0, 0], ["Zr", "2d", 0.5, 0, 0.5], ["S", "4e", 0.1252, 0.1863, 0.4435], ["S", "4e", 0.2632, 0.6914, 0.4418], ["S", "4e", 0.3657, 0.0314, 0.2472]], "relaxed_in": "r²SCAN", "starting_structure": "a calculated one from the Alexandria database"}, "values": {"formation_energy_with_its_atom_put_in_its_element_eV": 4.07, "the_same_with_no_atom_moved_eV": 4.37, "element_as": "orthorhombic S₈ (space group Fddd)", "change_of_net_moment_muB": null}, "ground_state": {"method": "r²SCAN", "program": "dft", "energy_above_hull_meV_per_atom": 15, "magnetic_order": "antiferromagnetic"}, "notes_on_the_results": {"notes": ["Of the sites that DFT relaxed, the cheapest is S2.", "Relaxing moves the nearest atoms: 1 Mn by 0.15 Å outwards; 1 Zr by 0.25 Å outwards; 2 La by 0.06 Å outwards on average.", "It has a net moment of 0.34 μB. This cell's electrons don't divide between the spins in whole numbers, as a lone defect's would, so its moment is unsure. The crystal's gap in r²SCAN is 1.45 eV, and the vacancy leaves 1.0 electrons in it, about 1.0 eV above the valence band, and 1.0 electrons in the conduction band or near it. In so small a cell, the vacancy's energy can lie 0.5 eV from a lone one's.", "A learned potential (PET-OMat) gave DFT its first guesses, and found no other low minimum by pushing the atoms around this vacancy. Also relaxed: another S2, at the same energy (its largest move is Zr's 0.25 Å and its highest filled level lies about 1.4 eV above the valence band); S3, 0.06 eV higher (its largest move is Zr's 0.18 Å and its highest filled level lies about 1.5 eV above the valence band); another S3, 0.06 eV higher (its largest move is Zr's 0.19 Å and its highest filled level lies about 1.5 eV above the valence band); S1, 0.10 eV higher; another S1, 0.11 eV higher.", "The remaining notes are on the crystal's structure and ground state.", "Without a U, the gap in r²SCAN of a compound with moments on an open d shell can be several times too narrow."]}, "run_times": {"this_property": ["The learned potential PET-OMat, relaxations of a supercell with a vacancy (79 atoms, 6 defect positions): 2.1 min on 16 vCPUs (AMD EPYC).", "r²SCAN relaxation in a fixed cell, 7 runs (4 k-points, spin-polarised): from 53 s (80 atoms, 5 steps) to 3.7 min (79 atoms, 6 steps) on 16 vCPUs, summing to 17 min.", "r²SCAN single point, 18 runs (spin-polarised): from 11 s (40 atoms, 8 k-points) to 2.5 min (79 atoms, 4 k-points) on 16 vCPUs, summing to 24 min.", "Together these used 11 vCPU-hours.", "Its runs, timed or not, include those on the perfect crystal, but not any shared ones behind its element's energy."]}}